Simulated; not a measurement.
{"formula": "Y2CrMnSi2C", "space_group": "Cm", "property": "magnetic ground state among collinear orders", "method": {"name": "r²SCAN", "program": "dft", "known_error": "On metals of V to Ni other than oxides and halides in our tests, it told rightly whether a magnet has a net moment or is an antiferromagnet in 82 of 96, made strong magnets' net moments 14% too large on average, and gave moments to 13 of 22 that have no magnetic order. Its competing phases and elements may have used any of our builds. Put on one zero, their energies agreed within 0.13 meV per atom in nine of ten, but about one magnetic run in fifty ended in another state."}, "notes": ["The moments are spins alone, and a site's is that within a sphere whose radius is about 0.4 of its atom's shortest bond.", "A label such as Si1 counts that element's sites, in the structure's order.", "Moments that are too large can reverse the polarisation's sign, as they do in iron.", "r²SCAN puts the magnetic metals Cr, Fe and Co too low in energy beside many of their compounds, so one that has been made can seem unstable, most of all where that element is among its competing phases.", "In our tests r²SCAN made most magnetic metals' net moments too large, a few by over half. A weak moment can be several times too large, and even a large one may not be real."], "caution": "Some of these results are doubtful; see the notes after them.", "values": {"magnetic_order": "ferrimagnetic", "kind_of_order_is_decided_in_this_method": true, "net_moment_μB_per_formula_unit": 0.35, "magnetisation_T": 0.035, "site_moments_μB": {"Cr": -1.85, "Mn": 2.51, "Si1": -0.04, "Si2": 0.03}, "spin_polarisation_at_fermi_level_percent": -14, "list_of_orders": [{"order": "the ground state's order (spins opposed in all of the Cr–Mn pairs at 2.72 Å, all at 3.83 Å and all at 5.47 Å)", "energy_meV_per_magnetic_atom": -194}, {"order": "spins opposed in all of the Cr–Mn pairs at 2.72 Å, none at 3.83 Å and all at 5.47 Å", "energy_meV_per_magnetic_atom": -138}, {"order": "spins opposed in all of the Cr–Mn pairs at 2.72 Å, none at 3.83 Å and none at 5.47 Å", "energy_meV_per_magnetic_atom": -115}, {"order": "spins opposed in none of the Cr–Mn pairs at 2.72 Å, none at 3.83 Å and all at 5.47 Å (1.3 μB on Cr)", "energy_meV_per_magnetic_atom": -23}, {"order": "parallel spins (1.1 μB on Cr)", "energy_meV_per_magnetic_atom": 0}]}, "structure": {"cell": {"a": 10.852, "b": 3.815, "c": 7.024, "beta": 127.37}, "sites": [["Y", "2a", 0, 0, 0], ["Y", "2a", 0.1377, 0, 0.5794], ["Cr", "2a", 0.3645, 0, 0.2056], ["Mn", "2a", 0.7724, 0, 0.3719], ["Si", "2a", 0.4295, 0, 0.6127], ["Si", "2a", 0.7056, 0, 0.9645], ["C", "2a", 0.567, 0, 0.2895]], "relaxed_in": "r²SCAN", "starting_structure": "a calculated one from the Open Quantum Materials Database"}, "ground_state": {"method": "r²SCAN", "program": "dft", "energy_above_hull_meV_per_atom": 3}, "notes_on_the_results": {"notes": ["By their coarse meshes of k-points, the list's energies can be several meV off.", "The polarisation is averaged over about 0.1 eV, and is negative since it favours the minority spin.", "Spins are opposed in all of the Cr–Mn pairs at 2.72 Å and in none of the Cr–Cr pairs at 3.82 Å.", "This is the lowest state found from 25 collinear starts. The list's distances and energies, per Cr or Mn atom, are from rougher runs with fewer k-points, on one structure close to the final one. With the two compared states relaxed and with the full k-points, this state lies 125 meV per Cr or Mn atom below parallel spins. The list leaves out further states, from +0.6 up."]}}